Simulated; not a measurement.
{"formula": "Sr2CuF6", "space_group": "Pba2", "property": "lattice thermal conductivity", "of": {"temperature_K": 300}, "method": {"name": "harmonic phonons by finite displacements in r²SCAN", "program": "Our DFT code for the forces and phonopy 4.13 for the interpolation, with our own scripts for the force constants and sums", "known_error": "In our tests of r²SCAN, 11 of 136 crystals with a measured structure had an imaginary mode, and in 7 crystals whose lowest mode was at 20i to 73i cm⁻¹, VASP's lay within 9 cm⁻¹ of it."}, "notes": ["Wavevectors q are in the reciprocal axes of the conventional cell.", "The remaining notes are on the crystal's structure and ground state.", "r²SCAN can choose the wrong magnetic order, or give one to a crystal that really has none."], "caution": "Some of these results are doubtful; see the notes after them.", "values": {"conductivity_W_per_m_K": null}, "structure": {"cell": {"a": 5.654, "b": 5.812, "c": 16.415}, "sites": [["Sr", "2a", 0, 0, 0], ["Sr", "2a", 0, 0, 0.3224], ["Sr", "2b", 0, 0.5, 0.4985], ["Sr", "2b", 0, 0.5, 0.8239], ["Cu", "2a", 0, 0, 0.6612], ["Cu", "2b", 0, 0.5, 0.1612], ["F", "4c", 0.1506, 0.187, 0.5812], ["F", "4c", 0.1512, 0.8135, 0.7413], ["F", "4c", 0.1651, 0.3324, 0.2416], ["F", "4c", 0.1656, 0.3327, 0.0808], ["F", "4c", 0.2426, 0.7485, 0.4105], ["F", "4c", 0.2489, 0.2444, 0.9119]], "relaxed_in": "r²SCAN", "starting_structure": "a calculated one from the Alexandria database"}, "ground_state": {"method": "r²SCAN", "program": "our DFT code", "energy_above_hull_meV_per_atom": 40, "magnetic_order": "ferromagnetic", "kind_of_order_is_decided_in_this_method": false}, "notes_on_the_results": {"notes": ["No conductivity was calculated, since the Boltzmann equation needs every phonon to be real.", "There are imaginary modes at 8 of the 8 wavevectors that were calculated. The lowest calculated mode is 113i cm⁻¹ at q = (0, 0, 1/2). It has 56% of its kinetic energy on F and 40% on Cu. So the crystal would distort at 0 K, unless zero-point motion prevents it. Heat can make such a structure stable, which harmonic phonons can't show.", "The remaining notes are on the crystal's structure and ground state.", "The crystal's relaxation began in space group P-4b2 with 36 atoms in the primitive cell, and didn't keep that symmetry.", "Another structure of this formula, a measured one (COD 1534087) in space group Cmce, lies 38 meV per atom below the crystal.", "The magnetic order is undecided, since the lowest states are too close to rank with confidence.", "Without a U, the gap in r²SCAN of a compound with moments on an open d shell can be several times too narrow."]}, "run_times": {"this_property": ["Our DFT code, r²SCAN single point, 253 runs (spin-polarised): from 42 s (36 atoms, 64 k-points) to 7.2 min (72 atoms, 32 k-points) on 16 vCPUs, summing to 14 h.", "Our DFT code, PBEsol+U single point, 3 runs (spin-polarised): from 52 s (72 atoms, 18 k-points) to 1.9 min (36 atoms, 80 k-points) on 16 vCPUs (Intel Xeon), summing to 3.9 min.", "Our DFT code, PBEsol+U search for the lowest filling of the orbitals (72 atoms, 9 k-points, spin-polarised, light settings): 12 min on 16 vCPUs (Intel Xeon).", "Our DFT code, PBEsol+U relaxation, 2 runs (72 atoms, spin-polarised): 1.8 min (18 k-points, 7 steps) and 5.4 min (40 k-points, 2 steps) on 16 vCPUs (Intel Xeon).", "Our DFT code, PBEsol+U single point with band energies, 2 runs (36 atoms, 80 k-points, spin-polarised): 66 s (bands at 9 k-points) and 1.9 min (bands at 48 k-points) on 16 vCPUs (Intel Xeon).", "Our DFT code, PBEsol+U DFPT permittivity and Born charges with their ground state (36 atoms, 18 k-points, further k-points of its own for the field's response, spin-polarised): 2.5 min on 16 vCPUs (Intel Xeon).", "phonopy, phonon spectrum and thermal properties from given force constants (36 atoms): 7 s on 4 vCPUs (AMD EPYC).", "phonopy, phonon density of states from given force constants (36 atoms): 3 s on 4 vCPUs (AMD EPYC).", "Together these used 238 vCPU-hours."]}}